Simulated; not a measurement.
{"formula": "Al", "space_group": "P6_3/mmc", "property": "electric field gradients and quadrupole couplings", "method": {"name": "r²SCAN", "program": "dft", "known_error": "In our tests on 74 crystals, 83 quadrupole couplings of various elements lay typically 10% from the measured ones, and within 25% four times in five, though small ones can be far off."}, "notes": ["The gradients are for atoms at rest. Vzz is the tensor's principal value of largest size. A coupling is the size of eQVzz/h, for the isotope's tabulated quadrupole moment Q (Stone, IAEA, INDC(NDS)-0833, 2021)."], "caution": "Some of these results are doubtful; see the notes after them.", "values": {"sites": {"Al": {"Vzz_1e21_V_per_m2": 0.11, "asymmetry": 0.0, "Vzz_axis": "along c", "isotope": "27Al", "quadrupole_coupling_size_MHz": 0.384, "highest_NQR_line_MHz": 0.115}}}, "structure": {"cell": {"a": 2.818, "c": 4.658}, "sites": [["Al", "2c", "1/3", "2/3", 0.25]], "relaxed_in": "r²SCAN", "starting_structure": "a calculated one from the Materials Cloud three-dimensional crystals database, as copied in the data set Massive Atomic Diversity"}, "ground_state": {"method": "r²SCAN", "program": "dft", "energy_above_hull_meV_per_atom": 39, "magnetic_order": "none"}, "notes_on_the_results": {"notes": ["At Al, a coarser mesh of k-points changes the gradient by 5%.", "By Löwdin's projections, Al's p orbital along the axis of Vzz holds 0.67 electrons, and the two across it 0.68 each on average. These counts move charge from anions to cations, so they compare only between sites with like neighbours, and to about 0.03 electron. So small an imbalance says little about the gradient.", "The remaining notes are on the crystal's structure and ground state.", "Another structure of this formula, a measured one (COD 9012002) in space group Fm-3m, lies 38 meV per atom below the crystal."]}, "run_times": {"this_property": ["r²SCAN single point with electric field gradients, 2 runs (2 atoms): 5 s (38,400 k-points) and 7 s (15,138 k-points) on 4 vCPUs.", "r²SCAN single point (2 atoms, 7,406 k-points): 2 s on 4 vCPUs (AMD EPYC).", "Together these used 56 vCPU-seconds."]}}